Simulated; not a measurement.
{"formula": "LaMgAuGa", "space_group": "F-43m", "property": "Bader charges", "method": {"name": "r²SCAN, with Bader's analysis of the density", "program": "our DFT code", "known_error": "In our tests on over 100 crystals, our DFT code's and VASP's mean charges of an element differed by 0.01 e in the median, and by about 0.3 e at most, in perchlorates, where our DFT code's match a calculation with all the electrons."}, "notes": ["A Bader charge is not an oxidation state: in a salt it's usually smaller, and in an alloy it also counts how the atoms share the space.", "Our own script averages the atoms' charges, and gives any maximum of the density on a bond between two like atoms of a non-metal or metalloid to those atoms.", "Electrons between the atoms, as in an electride, count as an atom's unless the density has a maximum there.", "The values leave out spin–orbit coupling."], "structure": {"cell": {"a": 7.142}, "sites": [["La", "4a", 0, 0, 0], ["Mg", "4b", 0.5, 0.5, 0.5], ["Au", "4c", 0.25, 0.25, 0.25], ["Ga", "4d", 0.75, 0.75, 0.75]], "relaxed_in": "r²SCAN", "starting_structure": "a calculated one from the Alexandria database"}, "values": {"mean_charges_e": {"La": 1.4, "Mg": 1.49, "Au": -1.71, "Ga": -1.18}, "mean_basin_volumes_Å3": {"La": 21.7, "Mg": 7.6, "Au": 32.9, "Ga": 28.9}}, "ground_state": {"method": "r²SCAN", "program": "our DFT code", "energy_above_hull_meV_per_atom": 118, "magnetic_order": "none"}, "run_times": {"this_property": ["Our DFT code, r²SCAN single point with Bader charges (4 atoms, 13×13×13 k-mesh): 19 s on 4 vCPUs (Intel Xeon)."]}}